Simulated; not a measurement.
{"material": "amorphous SiO₂/largely crystalline HfO₂ with an oxide layer of 75% La and 25% Lu", "family": "dipole layers between amorphous silica and largely crystalline hafnia", "design": {"dopant": "Lu", "codopant": "La", "share": 75}, "added_cations_1e14_per_cm2": {"La": 5.44, "Lu": 1.81}, "method": "Learned potentials made this structure. NEP89 quenched the two films, and PET-MAD relaxed them, and then, with every mass set to 25 u, melted the middle of the stack at 5000 K, held it at 3200 K for 4.5 ps, cooled it to 1400 K in 9 ps and then to 100 K, and relaxed it. r²SCAN at 500 eV (PAW, Γ point, dipole correction) then relaxed it for up to 12 steps, towards 0.12 eV/Å. Atoms tagged 0 stayed where the potentials put them, and those tagged 2 moved as one body. The undoped stacks' and crystalline oxides' values were calculated beforehand in the DFT code, with the same PAW files. A threshold shift is the vacuum step of a blank, which is the same stack with a layer of HfO₂, less this stack's.", "check_against_measurements": "This method missed its check: for six elements, differences between mean shifts were 0.32 V off, where 0.25 was allowed and predicting no change gives 0.44. That supports a large change's direction, and not its size. The other quantities are unchecked. No measured shift was compared for Lu.", "limits": "There is no silicon channel, gate metal or fixed charge, and the layer was put at the interface by hand. The potentials have no explicit long-range electrostatics. PET-MAD's energies favour large dipoles more than r²SCAN's do, so it probably exaggerates differences between layers. The slab's free faces can set its gap. The melt's height is fixed by an assumed volume for each oxide, which the added thickness mostly repeats.", "note": "This is one small glass. Its step scatters from glass to glass by 0.6 to 1.2 V, depending on the layer, so only the mean of many is a prediction. A state's shares are as the DFT code divides it among the atoms, and another division would give other shares.", "zero_of_the_shifts": "The blank only adds HfO₂ to HfO₂, which should shift nothing, yet its vacuum step lies 0.26 ± 0.05 V from that of the stack with no layer, for an unknown cause. So the zero of these shifts is unsure by about that much, and those from the blank were mostly more negative than the measured ones.", "threshold_shift_of_all_cells_V": {"mean": -0.518, "standard_error": 0.065, "cells": 128, "mean_from_the_stack_with_no_layer": -0.254}, "r2SCAN": {"vacuum_step_hafnia_less_silica_eV": -0.181, "slab_gap_eV": 3.967, "highest_filled_state_shares": {"O": 0.94, "Si": 0.02, "Hf": 0.01, "La": 0.03, "Lu": 0.0}, "lowest_empty_state_shares": {"O": 0.58, "Si": 0.31, "Hf": 0.0, "La": 0.1, "Lu": 0.01}, "threshold_shift_V": -0.785, "largest_force_left_eV_per_angstrom": 0.556, "dopants": {"La": {"effective_coordination_number": 4.71, "oxygen_bond_angstrom": 2.384, "share_of_its_oxygens_on_Si": 0.56, "share_of_its_oxygens_on_Hf": 0.66}, "Lu": {"effective_coordination_number": 4.76, "oxygen_bond_angstrom": 2.167, "share_of_its_oxygens_on_Si": 0.38, "share_of_its_oxygens_on_Hf": 0.88}}, "Si_O_Si_bridges": 38, "oxygens_on_one_Si": 20, "O_O_bonds": 0}, "HSE06_on_that_structure": {"vacuum_step_hafnia_less_silica_eV": -0.238, "slab_gap_eV": 4.924}, "structure_from_the_learned_potentials": {"cell_angstrom": [10.5, 10.5, 29.0], "elements": "O Si Si Si O O O Si O O O O O O O Si O O Si Si O O Si O O Si O O Si O Si O Si O Si O O O Si O O O O O Si Si O O O Si O O O O Si O O Si O O O O O Si O Si O Si Si Si O O O O Hf O O O Hf Hf O Hf O Hf Hf O O Hf O O O O Hf O O O O Hf Hf O O O Hf O O Hf O O O O Hf O Hf Hf O O Hf Hf Hf O O O O O O O O O Hf O O Hf Hf Hf Hf O O O O Hf O O O O O La O La Lu O La O O Lu La O O La O O O La O O", "tags": "00010101100101010011101101110001011110000001000010010101011110101100010112121211111222221212111212222222112122211212121121221211112122121122211111111111111111111111", "positions_angstrom": [[7.743, 0.365, 5.359], [9.655, 6.299, 7.978], [7.18, 1.645, 6.234], [0.137, 6.595, 10.608], [1.966, 5.513, 5.561], [2.673, 3.963, 9.475], [10.245, 7.582, 7.193], [2.158, 9.048, 10.113], [6.308, 0.81, 14.594], [6.762, 8.245, 5.165], [7.498, 1.3, 7.812], [9.485, 0.965, 10.271], [8.402, 5.485, 7.328], [3.492, 9.046, 11.018], [0.429, 5.288, 7.9], [7.935, 1.263, 10.703], [3.124, 0.401, 6.586], [3.268, 7.054, 7.324], [7.602, 1.515, 13.878], [1.664, 3.937, 10.771], [5.272, 4.581, 11.469], [9.973, 4.476, 5.608], [6.748, 7.098, 13.035], [7.85, 7.853, 13.965], [5.882, 6.712, 7.152], [7.601, 4.669, 14.482], [7.154, 6.824, 11.522], [7.141, 10.453, 9.972], [1.796, 0.036, 7.456], [5.55, 1.588, 6.035], [4.544, 6.226, 7.91], [1.425, 7.557, 10.234], [3.195, 3.532, 8.002], [9.39, 6.716, 9.506], [4.191, 4.54, 16.339], [5.094, 8.767, 15.986], [4.214, 3.383, 15.171], [1.057, 1.199, 8.35], [6.973, 10.341, 8.361], [4.412, 6.795, 5.026], [4.245, 4.676, 7.528], [9.366, 8.758, 5.174], [4.045, 2.17, 8.111], [7.495, 2.729, 10.365], [7.913, 9.271, 5.754], [8.308, 4.665, 5.93], [7.144, 5.593, 5.127], [2.264, 9.379, 8.501], [0.456, 5.011, 10.513], [2.872, 6.86, 5.746], [5.365, 10.351, 8.003], [4.799, 6.385, 9.466], [7.734, 9.245, 7.403], [9.145, 1.189, 14.433], [6.051, 6.814, 5.54], [1.044, 2.416, 10.796], [7.751, 3.126, 5.904], [3.316, 1.975, 14.951], [1.213, 10.294, 10.668], [2.646, 4.468, 16.911], [0.444, 9.005, 14.041], [1.903, 3.441, 6.99], [10.123, 7.022, 12.036], [0.908, 4.65, 6.467], [0.575, 0.162, 16.168], [4.336, 7.458, 16.572], [0.64, 10.018, 6.485], [0.274, 8.526, 5.993], [4.538, 0.976, 7.153], [0.567, 1.116, 9.952], [1.712, 7.989, 5.356], [7.522, 0.936, 12.306], [3.29, 5.7, 19.462], [2.174, 5.732, 22.153], [10.15, 2.236, 19.794], [10.147, 2.237, 21.947], [0.594, 5.707, 18.374], [2.175, 9.233, 22.156], [5.261, 2.08, 19.625], [2.197, 7.382, 18.934], [6.487, 9.362, 18.223], [9.616, 5.801, 19.744], [4.398, 6.058, 15.717], [3.641, 9.232, 23.554], [6.305, 0.489, 22.452], [7.42, 2.24, 22.154], [4.892, 5.738, 21.969], [6.305, 7.486, 22.452], [7.799, 10.234, 16.396], [4.936, 0.486, 23.926], [6.521, 5.628, 13.763], [7.751, 3.989, 23.97], [10.089, 9.268, 19.779], [6.056, 7.466, 20.368], [0.774, 7.471, 20.363], [7.418, 9.238, 22.157], [9.137, 5.175, 14.223], [3.64, 2.231, 23.554], [8.897, 2.237, 23.534], [10.19, 7.487, 23.901], [7.749, 0.49, 23.969], [10.146, 5.736, 21.946], [3.64, 5.732, 23.551], [4.892, 9.237, 21.97], [8.941, 7.692, 19.329], [9.263, 0.915, 16.719], [2.492, 7.481, 23.97], [3.286, 8.841, 19.566], [2.493, 3.982, 23.969], [4.936, 7.483, 23.927], [1.061, 0.482, 22.434], [6.051, 3.899, 20.179], [9.792, 7.221, 13.944], [1.061, 3.982, 22.432], [0.854, 0.497, 20.306], [2.492, 0.481, 23.974], [7.416, 3.824, 17.783], [8.897, 5.736, 23.534], [2.146, 4.082, 18.861], [5.185, 4.37, 17.651], [10.191, 3.984, 23.902], [7.449, 5.7, 18.705], [10.188, 0.486, 23.902], [4.936, 3.985, 23.928], [6.162, 0.478, 20.423], [4.893, 2.239, 21.971], [0.959, 6.415, 14.902], [6.468, 1.996, 17.914], [5.246, 9.257, 19.758], [3.351, 2.586, 19.337], [2.175, 2.23, 22.156], [5.426, 5.758, 19.528], [1.06, 7.483, 22.432], [8.896, 9.236, 23.534], [5.802, 0.165, 16.749], [7.42, 5.737, 22.155], [8.886, 3.792, 19.379], [8.947, 2.874, 16.785], [7.751, 7.486, 23.968], [6.305, 3.988, 22.452], [10.146, 9.236, 21.947], [7.358, 4.894, 16.084], [0.852, 8.946, 18.265], [9.321, 0.538, 18.794], [3.806, 1.028, 16.206], [4.976, 10.094, 12.588], [2.77, 7.766, 16.927], [3.911, 6.136, 11.699], [0.892, 8.406, 16.054], [1.711, 2.398, 14.979], [2.306, 0.534, 18.152], [0.871, 2.512, 18.216], [5.321, 7.928, 13.04], [0.714, 0.584, 14.039], [6.87, 4.986, 10.19], [3.312, 0.959, 13.643], [0.793, 3.973, 20.366], [0.479, 4.416, 15.676], [4.539, 0.371, 18.519], [5.035, 7.13, 18.005], [2.377, 4.423, 12.095], [7.54, 7.645, 17.066], [9.515, 7.607, 16.118], [7.442, 3.133, 13.973]]}, "structure_after_r2SCAN": {"cell_angstrom": [10.5, 10.5, 29.0], "elements": "O Si Si Si O O O Si O O O O O O O Si O O Si Si O O Si O O Si O O Si O Si O Si O Si O O O Si O O O O O Si Si O O O Si O O O O Si O O Si O O O O O Si O Si O Si Si Si O O O O Hf O O O Hf Hf O Hf O Hf Hf O O Hf O O O O Hf O O O O Hf Hf O O O Hf O O Hf O O O O Hf O Hf Hf O O Hf Hf Hf O O O O O O O O O Hf O O Hf Hf Hf Hf O O O O Hf O O O O O La O La Lu O La O O Lu La O O La O O O La O O", "tags": "00010101100101010011101101110001011110000001000010010101011110101100010112121211111222221212111212222222112122211212121121221211112122121122211111111111111111111111", "positions_angstrom": [[7.743, 0.365, 5.359], [9.655, 6.299, 7.978], [7.18, 1.645, 6.234], [0.165, 6.702, 10.538], [1.966, 5.513, 5.561], [2.661, 3.896, 9.509], [10.245, 7.582, 7.193], [2.293, 9.044, 10.11], [6.972, 0.37, 14.436], [6.762, 8.245, 5.165], [7.498, 1.3, 7.812], [9.571, 0.677, 10.028], [8.402, 5.485, 7.328], [3.655, 8.884, 10.942], [0.429, 5.288, 7.9], [8.114, 1.061, 10.634], [3.124, 0.401, 6.586], [3.268, 7.054, 7.324], [8.256, 1.035, 13.704], [1.626, 3.88, 10.795], [5.089, 4.602, 11.532], [9.973, 4.476, 5.608], [7.069, 6.569, 12.898], [8.16, 7.209, 13.946], [5.882, 6.712, 7.152], [8.292, 4.201, 14.132], [7.425, 6.619, 11.336], [7.141, 10.342, 9.957], [1.796, 0.036, 7.456], [5.55, 1.588, 6.035], [4.544, 6.226, 7.91], [1.502, 7.593, 10.18], [3.195, 3.532, 8.002], [9.42, 6.742, 9.471], [4.916, 4.0, 15.916], [5.769, 8.256, 15.654], [4.981, 2.84, 14.756], [1.057, 1.199, 8.35], [6.973, 10.341, 8.361], [4.412, 6.795, 5.026], [4.245, 4.676, 7.528], [9.366, 8.758, 5.174], [4.045, 2.17, 8.111], [7.622, 2.533, 10.448], [7.913, 9.271, 5.754], [8.308, 4.665, 5.93], [7.144, 5.593, 5.127], [2.264, 9.379, 8.501], [0.597, 5.14, 10.58], [2.872, 6.86, 5.746], [5.365, 10.351, 8.003], [4.762, 6.346, 9.473], [7.734, 9.245, 7.403], [9.824, 0.645, 14.082], [6.051, 6.814, 5.54], [0.842, 2.442, 10.736], [7.751, 3.126, 5.904], [4.109, 1.432, 14.56], [1.444, 10.368, 10.747], [3.342, 3.923, 16.418], [1.181, 8.559, 13.616], [1.903, 3.441, 6.99], [10.076, 7.31, 11.851], [0.908, 4.65, 6.467], [1.329, -0.335, 15.755], [5.057, 6.9, 16.171], [0.64, 10.018, 6.485], [0.274, 8.526, 5.993], [4.538, 0.976, 7.153], [0.625, 1.064, 9.928], [1.712, 7.989, 5.356], [7.991, 0.495, 12.168], [3.973, 5.108, 18.992], [2.841, 5.141, 21.751], [10.85, 1.662, 19.404], [10.814, 1.646, 21.545], [1.279, 5.153, 17.991], [2.842, 8.642, 21.754], [5.915, 1.525, 19.25], [2.858, 6.783, 18.512], [7.189, 8.807, 17.879], [10.291, 5.218, 19.334], [5.127, 5.513, 15.28], [4.307, 8.64, 23.152], [6.972, -0.102, 22.05], [8.087, 1.649, 21.752], [5.559, 5.147, 21.567], [6.972, 6.895, 22.05], [8.517, 9.726, 16.079], [5.602, -0.106, 23.524], [7.145, 4.952, 13.287], [8.418, 3.398, 23.568], [10.801, 8.687, 19.369], [6.724, 6.879, 19.97], [1.461, 6.907, 19.964], [8.084, 8.647, 21.755], [9.788, 4.785, 13.767], [4.307, 1.64, 23.152], [9.564, 1.646, 23.132], [10.856, 6.896, 23.499], [8.416, -0.102, 23.567], [10.812, 5.145, 21.544], [4.306, 5.141, 23.149], [5.559, 8.646, 21.568], [9.652, 7.128, 18.913], [10.009, 0.372, 16.364], [3.159, 6.89, 23.568], [3.985, 8.207, 19.15], [3.159, 3.391, 23.567], [5.602, 6.892, 23.525], [1.727, -0.109, 22.032], [6.723, 3.33, 19.792], [10.229, 6.848, 13.743], [1.727, 3.391, 22.03], [1.554, -0.083, 19.912], [3.159, -0.11, 23.572], [8.13, 3.263, 17.372], [9.564, 5.145, 23.132], [2.773, 3.517, 18.366], [5.904, 3.812, 17.216], [10.858, 3.392, 23.5], [8.177, 5.124, 18.337], [10.855, -0.105, 23.5], [5.602, 3.394, 23.526], [6.828, -0.088, 20.039], [5.56, 1.648, 21.569], [1.636, 6.064, 14.29], [7.14, 1.458, 17.56], [5.92, 8.683, 19.386], [4.03, 2.069, 18.882], [2.842, 1.639, 21.754], [6.099, 5.178, 19.116], [1.726, 6.892, 22.03], [9.563, 8.645, 23.132], [6.51, -0.354, 16.438], [8.086, 5.146, 21.753], [9.582, 3.193, 18.973], [9.606, 2.301, 16.367], [8.417, 6.895, 23.566], [6.972, 3.396, 22.05], [10.812, 8.645, 21.545], [8.094, 4.466, 15.719], [1.558, 8.373, 17.841], [10.034, -0.039, 18.416], [4.5, 0.489, 15.833], [5.651, 9.584, 12.307], [3.477, 7.127, 16.514], [3.716, 6.142, 11.715], [1.685, 7.952, 15.605], [2.503, 1.82, 14.486], [2.985, -0.019, 17.769], [1.536, 1.915, 17.795], [5.593, 7.329, 12.97], [1.365, 0.081, 13.572], [6.739, 4.76, 10.257], [4.201, 0.495, 13.217], [1.498, 3.376, 19.954], [1.448, 3.908, 14.72], [5.21, -0.196, 18.171], [5.795, 6.528, 17.569], [2.277, 4.134, 12.224], [8.226, 7.119, 16.729], [10.239, 7.318, 15.719], [8.204, 2.644, 13.72]]}, "run_times": ["melt and quench of 2 cells with the learned potential PET-MAD, 64 runs (164 atoms): 2,238 to 6,788 s each on 4 vCPUs (AMD EPYC, Intel Xeon).", "r²SCAN relaxation, 128 runs (164 atoms): 142 to 1,430 s each on 16 vCPUs (AMD EPYC, Intel Xeon).", "HSE06 single point, 4 runs (164 atoms): 454 to 847 s each on 16 vCPUs (AMD EPYC, Intel Xeon)."]}